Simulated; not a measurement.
{"formula": "CrP2O7", "space_group": "C2", "property": "orbital make-up of the electronic states", "method": {"name": "r²SCAN+U (U = 1 eV on Cr), with Löwdin's projections of the states", "program": "our DFT code", "known_error": "In our tests on eleven compounds of Cr to Ni, VASP's U, which acts on other orbitals than our DFT code's, gave the d states 1 to 9 points more of the valence edge, in one made the lowest empty state another band's, and moved the d states' centre up by up to 0.4 eV and the anion's p down by up to 0.6 in the five where those were compared, while another choice of orbitals often changes a share by 10 to 60% of itself."}, "notes": ["Our DFT code projects the states on free atoms' orbitals, made orthogonal by Löwdin's method, and our own script averages over energy, so counts and shares are approximate.", "A shell's centre is the mean energy of the middle 80% of its filled states, over all its element's atoms, and its marks are the means around their 10% and 90% points. Its count includes its share of the bonds, so a formally empty shell has one too.", "What a shell has below the lowest energy that is counted, as in the 2s bands of N, O and F, is left out, so its count can be short.", "Energies are from the Fermi level, and states are counted down to −12 eV. A shell may have gaps between its marks, so its centre is a mean and needn't be a level. Weight in a distant band can pull a mark far out, and the centre too.", "The U lowers the filled states of the shell that it acts on and raises the empty ones, so these figures depend on its size.", "Densities of states are of both spins, and are converged to about 5%, except beside narrow peaks and in dips. Those at the Fermi level are averaged over about 0.1 eV, so beside a steep edge they take in its tail.", "The rest of the states lies in shells that aren't named, such as most elements' outer s, or in no orbital, as between the atoms. Most metals' empty p shells aren't projected on, so their neighbours' counts and shares take in part of that weight.", "The remaining notes are on the crystal's structure and ground state.", "r²SCAN+U can choose the wrong magnetic order, or give one to a crystal that really has none."], "caution": "The crystal's structure or ground state is in some doubt; see the notes after the results.", "structure": {"cell": {"a": 6.456, "b": 7.736, "c": 4.452, "beta": 102.37}, "sites": [["Cr", "2a", 0, 0, 0], ["P", "4c", 0.2031, 0.349, 0.413], ["O", "2b", 0, 0.4364, 0.5], ["O", "4c", 0.1326, 0.8274, 0.2895], ["O", "4c", 0.1394, 0.1743, 0.2707], ["O", "4c", 0.2363, 0.9752, 0.8182]], "relaxed_in": "r²SCAN+U (U = 1 eV on Cr)", "starting_structure": "a calculated one from the Alexandria database"}, "values": {"filled_shells": {"Cr 3d": {"electrons_per_atom": 3.9, "centre_eV": -3.65, "lower_mark_eV": -7.1, "upper_mark_eV": -0.7}, "P 3p": {"electrons_per_atom": 1.1, "centre_eV": -6.16, "lower_mark_eV": -9.4, "upper_mark_eV": -2.8}, "O 2p": {"electrons_per_atom": 5.0, "centre_eV": -3.74, "lower_mark_eV": -7.6, "upper_mark_eV": -1.2}}, "states_at_the_fermi_level_per_eV_per_atom": 0.068, "mean_states_per_eV_per_atom_in_ranges_from_the_fermi_level": {"−1.5 to 0 eV": 0.47, "−0.3 to 0 eV": 0.081, "0 to 0.3 eV": 0.14, "0 to 1.5 eV": 0.067}, "shares_at_the_fermi_level_percent": {"O 2p": 50, "Cr 3d": 45, "P 3p": 2, "the rest": 3}, "states_at_the_fermi_level_per_eV_per_atom_of_its_element": {"Cr 3d": 0.31, "P 3p": 0.005, "O 2p": 0.049}}, "ground_state": {"method": "r²SCAN+U", "program": "our DFT code", "energy_above_hull_meV_per_atom": 49, "magnetic_order": "ferromagnetic", "kind_of_order_is_decided_in_this_method": false}, "notes_on_the_results": {"notes": ["Within 1.5 eV of the Fermi level the density of states, per eV and atom and averaged over about 0.1 eV, is highest (1.01) at −1.20 eV. Within 1.5 eV of the Fermi level it is lowest (0.000) at +1.30 eV.", "The remaining notes are on the crystal's structure and ground state.", "Another structure of this formula, one from the Materials Project in space group P2_1, lies 25 meV per atom below the crystal.", "The magnetic order is undecided, since the lowest states are too close to rank with confidence.", "The gap depends on the order: in r²SCAN+U and on the same k-points, another state, with opposed spins and no net moment, has a gap of 0.56 eV.", "The electrons with a U may settle in several states, and this is the lowest that a search found in this cell.", "The crystal comes out as a metal with its U, which suits insulators: a U favours moments, and an order of charges or orbitals that would open a gap can be missed."]}, "run_times": {"this_property": ["Our DFT code, r²SCAN+U single point with density of states (10 atoms, 392 k-points, 2,940-point k-mesh for the density of states, spin-polarised): 90 s on 16 vCPUs (AMD EPYC)."]}}